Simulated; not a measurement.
{"formula": "Ba3GaS4Br", "space_group": "Pnma", "property": "phonon spectrum", "method": {"name": "harmonic phonons by finite displacements in r²SCAN+rVV10", "program": "The DFT code for the forces and phonopy 4.13 for the interpolation, with our own scripts for the force constants and sums", "known_error": "In our tests of r²SCAN on insulators without moments, the highest optical frequency at Γ, without any longitudinal shift, was typically 1.3% from the measured one (91 crystals) and the entropy at 298 K 1.2% (62), with nine in ten within about 6 and 4%, but one soft polar mode was 30% too low."}, "notes": ["The force constants are from frozen waves at 8 distinct wavevectors, on a superlattice that is at least 16 Å across.", "The LO–TO splitting is from Born charges and ε∞ found by perturbation theory with r²SCAN.", "The optical frequencies at Γ are without the shift of the longitudinal modes.", "The sums over the modes are given whether or not the crystal survives to each temperature, and leave out anharmonicity and thermal expansion.", "An instability between the calculated wavevectors could be missed, as could a weak one to a uniform strain.", "The Debye temperature is that of a Debye spectrum with the same mean frequency, and can lie far from the usual one, which rests on the sound waves.", "The dispersion's lines are in the reciprocal axes of the conventional cell, and run from Γ up to the wave that doubles the primitive cell. A point with * is interpolated, which is least sure for the lowest branches, and can make a real mode imaginary. At ζ = 0 the longitudinal modes have their shift for that direction. Only the lowest and the highest modes are listed, and … stands for the rest.", "Wavevectors q are in the reciprocal axes of the conventional cell.", "The remaining notes are on the crystal's structure and ground state.", "The gap in r²SCAN+rVV10 is typically 20 to 30% too narrow, by our tests."], "structure": {"cell": {"a": 12.38, "b": 9.638, "c": 8.455}, "sites": [["Ba", "4c", 0.0244, 0.25, 0.0845], ["Ba", "8d", 0.164, 0.0198, 0.5864], ["Ga", "4c", 0.3936, 0.25, 0.8093], ["S", "4c", 0.2136, 0.25, 0.8593], ["S", "4c", 0.4925, 0.25, 0.0355], ["S", "8d", 0.0724, 0.549, 0.1869], ["Br", "4c", 0.267, 0.25, 0.3293]], "relaxed_in": "r²SCAN+rVV10", "starting_structure": "a measured one from the Crystallography Open Database"}, "values": {"has_imaginary_modes": false, "highest_frequency_cm-1": 408, "optical_frequencies_at_gamma_cm-1": [41, 46, 47, 50, 52, 55, 56, 58, 59, 60, 62, 62, 63, 65, 65, 66, 67, 71, 71, 72, 75, 75, 76, 77, 78, 79, 81, 82, 86, 86, 89, 91, 92, 94, 96, 96, 96, 96, 96, 97, 100, 102, 104, 107, 108, 108, 110, 113, 113, 117, 117, 120, 121, 124, 126, 128, 128, 129, 131, 132, 135, 136, 139, 141, 144, 144, 144, 145, 148, 168, 175, 176, 176, 178, 179, 179, 183, 186, 187, 188, 191, 195, 197, 197, 208, 211, 213, 222, 224, 344, 344, 352, 353, 355, 356, 360, 375, 378, 379, 379, 380, 380, 381, 390, 390], "highest_longitudinal_frequency_at_gamma_cm-1": 408, "frequencies_at_zone_boundary_cm-1": {"q = (1/2, 0, 0)": [28, 28, 29, 29, 48, 48, 50, 50, 52, 52, 61, 61, 61, 61, 62, 62, 65, 65, 68, 68, 70, 70, 72, 72, 76, 76, 79, 79, 82, 82, 86, 86, 88, 88, 89, 89, 94, 94, 95, 95, 98, 98, 102, 102, 103, 103, 104, 104, 104, 104, 113, 113, 119, 119, 120, 120, 127, 127, 131, 131, 131, 131, 135, 135, 139, 139, 145, 145, 146, 146, 149, 149, 173, 173, 176, 176, 178, 178, 181, 181, 187, 187, 192, 192, 197, 197, 205, 205, 219, 219, 224, 224, 344, 344, 353, 353, 356, 356, 376, 376, 379, 379, 380, 380, 381, 381, 390, 390], "q = (0, 1/2, 0)": [35, 35, 38, 38, 50, 50, 52, 52, 59, 59, 60, 60, 62, 62, 64, 64, 65, 65, 66, 66, 70, 70, 72, 72, 78, 78, 79, 79, 82, 82, 83, 83, 88, 88, 89, 89, 92, 92, 94, 94, 99, 99, 101, 101, 106, 106, 107, 107, 113, 113, 113, 113, 114, 114, 121, 121, 121, 121, 122, 122, 131, 131, 134, 134, 136, 136, 141, 141, 146, 146, 151, 151, 171, 171, 175, 175, 180, 180, 182, 182, 188, 188, 188, 188, 203, 203, 207, 207, 218, 218, 221, 221, 348, 348, 349, 349, 356, 356, 358, 358, 377, 377, 378, 378, 396, 396, 403, 403], "q = (0, 0, 1/2)": [40, 40, 42, 42, 46, 46, 51, 51, 54, 54, 59, 59, 62, 62, 66, 66, 67, 67, 68, 68, 68, 68, 70, 70, 71, 71, 75, 75, 81, 81, 82, 82, 91, 91, 93, 93, 94, 94, 97, 97, 99, 99, 100, 100, 103, 103, 106, 106, 107, 107, 110, 110, 114, 114, 116, 116, 122, 122, 132, 132, 136, 136, 136, 136, 138, 138, 141, 141, 142, 142, 149, 149, 173, 173, 174, 174, 179, 179, 181, 181, 186, 186, 196, 196, 197, 197, 215, 215, 215, 215, 220, 220, 342, 342, 354, 354, 358, 358, 368, 368, 378, 378, 379, 379, 385, 385, 390, 390], "q = (1/2, 0, 1/2)": [41, 41, 42, 42, 48, 48, 49, 49, 55, 55, 56, 56, 62, 62, 66, 66, 66, 66, 66, 66, 71, 71, 72, 72, 73, 73, 78, 78, 83, 83, 85, 85, 86, 86, 91, 91, 91, 91, 95, 95, 99, 99, 103, 103, 104, 104, 106, 106, 107, 107, 110, 110, 112, 112, 117, 117, 121, 121, 134, 134, 135, 135, 135, 135, 140, 140, 141, 141, 142, 142, 149, 149, 175, 175, 176, 176, 176, 176, 178, 178, 191, 191, 197, 197, 197, 197, 212, 212, 215, 215, 220, 220, 342, 342, 352, 352, 359, 359, 369, 369, 379, 379, 379, 379, 385, 385, 390, 390], "q = (0, 1/2, 1/2)": [43, 43, 45, 45, 47, 47, 49, 49, 52, 52, 53, 53, 61, 61, 67, 67, 67, 67, 70, 70, 74, 74, 75, 75, 76, 76, 76, 76, 88, 88, 89, 89, 90, 90, 93, 93, 95, 95, 97, 97, 97, 97, 100, 100, 105, 105, 107, 107, 112, 112, 114, 114, 116, 116, 117, 117, 118, 118, 126, 126, 130, 130, 134, 134, 137, 137, 139, 139, 142, 142, 142, 142, 171, 171, 175, 175, 175, 175, 181, 181, 187, 187, 188, 188, 206, 206, 210, 210, 210, 210, 225, 225, 346, 346, 350, 350, 358, 358, 358, 358, 377, 377, 377, 377, 395, 395, 399, 399], "q = (1/2, 1/2, 0)": [43, 43, 43, 43, 47, 47, 47, 47, 57, 57, 57, 57, 62, 62, 62, 62, 70, 70, 70, 70, 72, 72, 72, 72, 79, 79, 79, 79, 84, 84, 84, 84, 89, 89, 89, 89, 93, 93, 93, 93, 99, 99, 99, 99, 104, 104, 104, 104, 109, 109, 109, 109, 117, 117, 117, 117, 124, 124, 124, 124, 132, 132, 132, 132, 141, 141, 141, 141, 149, 149, 149, 149, 176, 176, 176, 176, 179, 179, 179, 179, 188, 188, 188, 188, 205, 205, 205, 205, 219, 219, 219, 219, 348, 348, 348, 348, 358, 358, 358, 358, 378, 378, 378, 378, 399, 399, 399, 399], "q = (1/2, 1/2, 1/2)": [44, 44, 44, 44, 49, 49, 49, 49, 55, 55, 55, 55, 58, 58, 58, 58, 66, 66, 66, 66, 76, 76, 76, 76, 80, 80, 80, 80, 87, 87, 87, 87, 92, 92, 92, 92, 95, 95, 95, 95, 102, 102, 102, 102, 105, 105, 105, 105, 108, 108, 108, 108, 116, 116, 116, 116, 123, 123, 123, 123, 133, 133, 133, 133, 137, 137, 137, 137, 143, 143, 143, 143, 174, 174, 174, 174, 178, 178, 178, 178, 188, 188, 188, 188, 207, 207, 207, 207, 219, 219, 219, 219, 347, 347, 347, 347, 358, 358, 358, 358, 377, 377, 377, 377, 397, 397, 397, 397]}, "dispersion_cm-1": {"(ζ, 0, 0)": {"ζ = 0": [0, 0, 0, 41, 46, 47, 50, 52, 56, 56, 58, 59, 60, 62, 62, 63, 65, "…", 380, 381, 381, 390, 390], "ζ = 1/4*": [14, 15, 26, 38, 41, 46, 50, 50, 56, 57, 60, 60, 62, 62, 64, "…", 380, 381, 381, 390, 390], "ζ = 1/2": [28, 28, 29, 29, 48, 48, 50, 50, 52, 52, 61, 61, 61, 61, 62, 62, 65, 65, 68, 68, 70, 70, 72, 72, 75, 75, 79, 79, 82, 82, "…", 376, 376, 379, 379, 380, 380, 381, 381, 390, 390]}, "(0, ζ, 0)": {"ζ = 0": [0, 0, 0, 41, 46, 47, 50, 52, 55, 56, 59, 59, 60, 62, 62, 63, 65, "…", 380, 381, 390, 390, 408], "ζ = 1/4*": [18, 21, 37, 43, 48, 50, 51, 51, 54, 55, 57, 60, 61, 61, 63, "…", 379, 390, 393, 395, 407], "ζ = 1/2": [35, 35, 38, 38, 50, 50, 52, 52, 59, 59, 60, 60, 62, 62, 64, 64, 65, 65, 66, 66, 70, 70, 72, 72, 79, 79, 79, 79, 82, 82, "…", 358, 358, 377, 377, 378, 378, 396, 396, 403, 403]}, "(0, 0, ζ)": {"ζ = 0": [0, 0, 0, 41, 46, 47, 50, 52, 55, 56, 58, 59, 60, 62, 62, 63, 65, "…", 380, 381, 384, 390, 390], "ζ = 1/4*": [21, 23, 35, 43, 46, 48, 51, 52, 54, 54, 58, 58, 60, 62, 63, "…", 379, 384, 385, 390, 390], "ζ = 1/2": [40, 40, 42, 42, 46, 46, 51, 51, 54, 54, 59, 59, 62, 62, 66, 66, 67, 67, 68, 68, 68, 68, 70, 70, 71, 71, 75, 75, 81, 81, "…", 368, 368, 379, 379, 379, 379, 385, 385, 390, 390]}}, "density_of_states": {"bin_width_cm-1": 25, "percent_of_modes": [0, 5, 17, 16, 15, 12, 3, 9, 6, 0, 0, 0, 0, 2, 5, 7, 0]}, "mean_frequency_cm-1": 152, "mean_frequency_by_element_cm-1": {"Ba": 83, "Ga": 196, "S": 208, "Br": 95}, "debye_temperature_of_the_mean_frequency_K": 292, "widest_gap_cm-1": 115, "branch_groups": [{"branches": 92, "range_cm-1": [0, 227], "kinetic_energy_percent": {"Ba": 39, "S": 38, "Br": 13}}, {"branches": 16, "range_cm-1": [342, 408], "kinetic_energy_percent": {"S": 80, "Ga": 19}}], "zero_point_energy_meV_per_atom": 28.3, "vibrational_free_energy_meV_per_atom": {"50 K": 27, "100 K": 22, "200 K": -2, "298 K": -37, "600 K": -186, "1000 K": -444}, "vibrational_entropy_J_per_K_mol_atoms": {"50 K": 5.9, "100 K": 15.5, "200 K": 29.3, "298 K": 38.4, "600 K": 55.3, "1000 K": 67.9}, "isochoric_heat_capacity_J_per_K_mol_atoms": {"50 K": 10.2, "100 K": 17.3, "200 K": 22.0, "298 K": 23.5, "600 K": 24.6, "1000 K": 24.8}, "isochoric_specific_heat_at_298_K_J_per_g_K": 0.306, "mean_on_site_force_constant_N_per_m": {"Ba": 65, "Ga": 209, "S": 103, "Br": 46}, "rms_displacement_along_one_axis_at_298_K_Å": {"Ba": 0.112, "Ga": 0.094, "S": 0.12, "Br": 0.12}, "rms_displacement_along_one_axis_at_0_K_Å": {"Ba": 0.042, "Ga": 0.042, "S": 0.059, "Br": 0.05}, "rms_displacement_by_axis_at_298_K_Å": {"Ba": {"a": 0.115, "b": 0.102, "c": 0.118}, "Ga": {"a": 0.1, "b": 0.089, "c": 0.094}, "S": {"a": 0.122, "b": 0.116, "c": 0.122}, "Br": {"a": 0.11, "b": 0.127, "c": 0.123}}}, "ground_state": {"method": "r²SCAN+rVV10", "program": "dft", "energy_above_hull_meV_per_atom": 0, "magnetic_order": "none"}, "notes_on_the_results": {"notes": ["The zone's boundary is listed only where a wave doubles the cell. The softest mode there has 62% of its kinetic energy on Ba, 19% on S and 10% on Br, and moves the atoms mostly along b."]}, "run_times": {"this_property": ["r²SCAN+rVV10 single point, 137 runs: from 17 s (36 atoms, 32 k-points) to 1.9 min (72 atoms, 16 k-points) on 16 vCPUs, summing to 2.1 h.", "r²SCAN DFPT permittivity and Born charges with their ground state (36 atoms, 12 k-points, further k-points of its own for the field's response): 47 s on 16 vCPUs (AMD EPYC).", "phonopy, phonon spectrum and thermal properties from given force constants (36 atoms): 7 s on 4 vCPUs (AMD EPYC).", "phonopy, phonon density of states from given force constants (36 atoms): 2 s on 4 vCPUs (AMD EPYC).", "phonopy, phonon dispersion from given force constants (36 atoms): 2 s on 4 vCPUs (AMD EPYC).", "Together these used 34 vCPU-hours."]}}